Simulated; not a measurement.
{"formula": "UNiGe", "space_group": "Pnma", "property": "relaxed structure and formation energy", "method": {"name": "r²SCAN", "program": "dft", "known_error": "On compounds of Pa to Cm in our tests, with or without rVV10, it missed over 50 measured formation enthalpies by 0.07 to 0.08 eV per atom and 147 volumes by 2.2% on average."}, "notes": ["A learned potential took the relaxation's first steps, and DFT finished it. No distortion of lower symmetry was looked for, except any that an order of spins or orbitals brings, so the crystal may be unstable against one.", "The values with spin–orbit coupling rest on a further run, with no atom moved and the spins started along c. All the others leave it out. With Pa to Cm we haven't tested the coupling's effect on the formation energy, which can differ much between functionals.", "The hull is built from a list of measured and predicted phases of these elements, in the same method. Most of those were relaxed by a learned potential and then loosely by DFT, which in a few left the potential's cell as it was.", "In our tests the cohesive energies of 22 transition metals missed by 0.4 eV per atom on average, and a compound carries its elements' errors in proportion.", "In our tests the cohesive energies of Th to Cm missed by up to 1 eV per atom.", "The states at the Fermi level are averaged over about 0.1 eV.", "A partly filled 5f shell has several states in r²SCAN, and a calculation can end in one that is up to 0.1 eV per atom above the lowest, with another gap and another ranking of the magnetic orders. In our tests, r²SCAN's volumes for metals with moments on uranium ran from 4% too small to 7% too large.", "The moments on uranium are the spins alone, without the orbital moment, which opposes the spin and is usually as large or larger. The real moments on uranium, and their order, may be quite different, and in many such metals they vanish.", "Uranium has no stable isotope, so this crystal is radioactive.", "DFT can miss strong correlation in the 5f bands of uranium, so the real states at the Fermi level may be quite different.", "r²SCAN can give a metal moments that are too large, or that the real one lacks, and can choose the wrong order."], "caution": "Some of these results are doubtful; see the notes after them.", "structure": {"cell": {"a": 7.085, "b": 4.296, "c": 7.061}, "sites": [["U", "4c", 0.0166, 0.25, 0.2101], ["Ni", "4c", 0.3011, 0.25, 0.9231], ["Ge", "4c", 0.1987, 0.25, 0.5925]], "relaxed_in": "r²SCAN", "before_relaxation": {"source": "a calculated one from the Materials Project", "space_group": "Pnma", "cell": {"a": 6.845, "b": 4.297, "c": 7.102}, "sites": [["U", "4c", 0.0175, 0.25, 0.2003], ["Ni", "4c", 0.3092, 0.25, 0.9211], ["Ge", "4c", 0.195, 0.25, 0.5921]]}}, "values": {"formation_energy_eV_per_atom": -0.52, "energy_above_hull_meV_per_atom": 0, "cohesive_energy_eV_per_atom": 5.19, "band_gap_eV": 0.0, "states_at_fermi_level_per_eV_per_atom": 0.67, "unenhanced_sommerfeld_coefficient_mJ_per_K2_per_mol_of_atoms": 1.58, "density_g_per_cm3": 11.41, "volume_Å3_per_atom": 17.91, "magnetic_order": "antiferromagnetic", "kind_of_order_is_decided_in_this_method": true, "net_moment_μB_per_formula_unit": 0.0, "formation_energy_with_spin_orbit_eV_per_atom": -0.531, "band_gap_with_spin_orbit_eV": 0.0, "states_at_fermi_level_with_spin_orbit_per_eV_per_atom": 0.72, "dimensions_of_bonding": 3, "is_polar": false, "nearest_neighbours_Å": {"Ni–Ge": 2.44, "U–Ni": 2.86}, "neighbours": {"U": "6 Ni at 2.86 to 3.25 Å, 6 Ge at 2.98 to 3.10 Å and 4 U (2 at 3.59 and 2 at 3.67 Å)", "Ni": "4 Ge (1 at 2.44, 2 at 2.46 and 1 at 2.82 Å) and 6 U at 2.86 to 3.25 Å", "Ge": "4 Ni (1 at 2.44, 2 at 2.46 and 1 at 2.82 Å) and 6 U at 2.98 to 3.10 Å"}, "shortest_distances_of_other_pairs_Å": {"Ni–Ni": 3.71, "Ge–Ge": 3.77}, "lowest_mixture_of_other_formulas": [{"formula": "UNi2Ge2", "space_group": "P4/nmm", "share_of_atoms": 0.667, "formation_energy_eV_per_atom": -0.536, "structure_is_by_analogy": true}, {"formula": "U2Ge", "space_group": "C2/m", "share_of_atoms": 0.2, "formation_energy_eV_per_atom": -0.31, "structure_is_from": "Alexandria"}, {"formula": "UNi", "space_group": "Fd-3m", "share_of_atoms": 0.133, "formation_energy_eV_per_atom": -0.295, "structure_is_from": "Alexandria"}], "energy_above_that_mixture_meV_per_atom": -61}, "measured": ["The measured magnetic order of its U atoms is antiferromagnetic, in a commensurate pattern, by neutron diffraction, on a single crystal, at low temperature (Sechovský et al., Journal of Applied Physics, 1994).", "The measured ordered moment of its U atoms is 0.91 μB, for each U atom, at 20 K, by magnetic structure refinement, on a single crystal (Purwanto et al., Physical Review B, 1996). In U the orbital moment opposes the spin and is often the larger, so the measured moment can't be compared with a calculated spin, and any nearness of the two is chance.", "The measured Néel temperature of its U atoms is 51 K, into an incommensurate order that lasts down to 41.5 K, by muon spin rotation, on a polycrystal (Kalvius et al., Journal of Alloys and Compounds, 2007).", "A real order can be non-collinear, or repeat over a longer distance than any of the few arrangements that are calculated.", "An ordered moment that is measured by neutrons includes the orbital part, and in an antiferromagnet is lowered by zero-point fluctuations of the spins, while a calculated one is the spin within a sphere."], "notes_on_the_results": {"notes": ["The formation energy is relative to α-U, ferromagnetic fcc Ni and diamond Ge.", "The UNi₂Ge₂ in the mixture lies 13 meV per atom below a measured form, which is in space group I4/mmm (COD 1540359).", "Another structure of this formula, one built by analogy in space group P6_3/mmc, lies 13 meV per atom above the crystal.", "Against the structure on which the magnetic orders were first compared, the lowest one's relaxation strains the crystal by up to 1.2% and shifts atoms by up to 0.12 Å."]}, "run_times": {"relaxation_and_ground_state": ["r²SCAN single point, 13 runs: from 46 s (12 atoms, 224 k-points, light settings) to 14 min (12 atoms, 224 k-points, spin-polarised, light settings) on 4 vCPUs, summing to 60 min.", "r²SCAN single point, 4 runs (24 atoms, spin-polarised): from 13 s (120 k-points, light settings) to 36 s (200 k-points) on one H100 GPU, summing to 89 s.", "r²SCAN single point, 5 runs (24 atoms, spin-polarised, light settings): from 58 s (112 k-points) to 6.2 min (5×5×5 k-mesh) on 16 vCPUs, summing to 12 min.", "r²SCAN relaxation, 2 runs (spin-polarised): 2.4 min (12 atoms, 180 k-points, 8 steps) and 11 min (24 atoms, 96 k-points, 9 steps) on 16 vCPUs.", "r²SCAN single point with band energies (24 atoms, 200 k-points, bands at 180 k-points, spin-polarised): 46 s on one H100 GPU.", "r²SCAN single point with density of states (24 atoms, 54 k-points, 432-point k-mesh for the density of states, spin-polarised): 5.9 min on 16 vCPUs (Intel Xeon).", "r²SCAN+SOC single point with density of states (24 atoms, 54 k-points, 432-point k-mesh for the density of states): 98 s on one H100 GPU.", "Together these used 12 vCPU-hours and 3.9 min of an H100."]}}